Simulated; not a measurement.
{"formula": "BaSr2Pd2", "space_group": "P4/mbm", "property": "orbital make-up of the electronic states", "method": {"name": "r²SCAN, with Löwdin's projections of the states", "program": "our DFT code", "known_error": "In our tests on 61 crystals, our DFT code and VASP agreed within 0.05 eV on a centre and 1 point on a share nine times in ten, but another choice of orbitals often changes a share by 10 to 60% of itself, and typically moves a centre by 0.1 eV, or by 0.3 for an early metal's d and 0.7 for a metal's p."}, "notes": ["Our DFT code projects the states on free atoms' orbitals, made orthogonal by Löwdin's method, and our own script averages over energy, so counts and shares are approximate.", "A shell's centre is the mean energy of the middle 80% of its filled states, over all its element's atoms, and its marks are the means around their 10% and 90% points. Its count includes its share of the bonds, so a formally empty shell has one too.", "Energies are from the Fermi level, and states are counted down to −12 eV, or −17 for Ba 5p. A shell may have gaps between its marks, so its centre is a mean and needn't be a level. Weight in a distant band can pull a mark far out, and the centre too.", "Densities of states are of both spins, and are converged to about 5%, except beside narrow peaks and in dips. Those at the Fermi level are averaged over about 0.1 eV, so beside a steep edge they take in its tail.", "The rest of the states lies in shells that aren't named, such as most elements' outer s, or in no orbital, as between the atoms. Most metals' empty p shells aren't projected on, so their neighbours' counts and shares take in part of that weight.", "The empty d shells of Ba and Sr are projected on for the shares, and not for the counts.", "The d shells of Ba and Sr are wide enough to take in part of the neighbours' states, so their weight at the Fermi level can be too high.", "These states are calculated without spin–orbit coupling, which would split Ba 5p."], "structure": {"cell": {"a": 8.268, "c": 4.585}, "sites": [["Ba", "2a", 0, 0, 0], ["Sr", "4h", 0.1589, 0.6589, 0.5], ["Pd", "4g", 0.3804, 0.8804, 0]], "relaxed_in": "r²SCAN", "starting_structure": "a calculated one from the Alexandria database"}, "values": {"filled_shells": {"Ba 5p": {"electrons_per_atom": 6.0, "centre_eV": -14.06, "lower_mark_eV": -14.2, "upper_mark_eV": -14.0}, "Pd 4d": {"electrons_per_atom": 9.7, "centre_eV": -2.52, "lower_mark_eV": -3.1, "upper_mark_eV": -1.9}}, "states_at_the_fermi_level_per_eV_per_atom": 0.25, "mean_states_per_eV_per_atom_in_ranges_from_the_fermi_level": {"−1.5 to 0 eV": 0.51, "−0.3 to 0 eV": 0.3, "0 to 0.3 eV": 0.37, "0 to 1.5 eV": 0.79}, "shares_at_the_fermi_level_percent": {"Ba 5d": 34, "Sr 4d": 31, "Pd 4d": 9, "the rest": 26}, "states_at_the_fermi_level_per_eV_per_atom_of_its_element": {"Ba 5d": 0.41, "Sr 4d": 0.19, "Pd 4d": 0.054}}, "ground_state": {"method": "r²SCAN", "program": "our DFT code", "energy_above_hull_meV_per_atom": 61, "magnetic_order": "none"}, "notes_on_the_results": {"notes": ["Within 1.5 eV of the Fermi level the density of states, per eV and atom and averaged over about 0.1 eV, is highest (1.34) at +1.30 eV. Within 1.5 eV of the Fermi level it is lowest (0.17) at the lower end of that range."]}, "run_times": {"this_property": ["Our DFT code, r²SCAN single point with density of states, 2 runs (10 atoms, 200 k-points, 896-point k-mesh for the density of states): 20 to 50 s each on 16 vCPUs.", "Of these, the runs added for the analysis of the shells (methods run: r²SCAN) used 13 vCPU-minutes.", "Of these, the runs added for the analysis of the Fermi level (methods run: r²SCAN) used 5.3 vCPU-minutes.", "A calculation may also rest on runs that weren't added for it."]}}